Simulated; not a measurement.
{"formula": "Y4ScSe4", "space_group": "I4/m", "property": "orbital make-up of the electronic states", "method": {"name": "r²SCAN, with Löwdin's projections of the states", "program": "our DFT code", "known_error": "In our tests on 61 crystals, our DFT code and VASP agreed within 0.05 eV on a centre and 1 point on a share nine times in ten, but another choice of orbitals often changes a share by 10 to 60% of itself, and typically moves a centre by 0.1 eV, or by 0.3 for an early metal's d and 0.7 for a metal's p."}, "notes": ["Our DFT code projects the states on free atoms' orbitals, made orthogonal by Löwdin's method, and our own script averages over energy, so counts and shares are approximate.", "A shell's centre is the mean energy of the middle 80% of its filled states, over all its element's atoms, and its marks are the means around their 10% and 90% points. Its count includes its share of the bonds, so a formally empty shell has one too.", "Energies are from the Fermi level, and states are counted down to −17 eV. A shell may have gaps between its marks, so its centre is a mean and needn't be a level. Weight in a distant band can pull a mark far out, and the centre too.", "Densities of states are of both spins, and are converged to about 5%, except beside narrow peaks and in dips. Those at the Fermi level are averaged over about 0.1 eV, so beside a steep edge they take in its tail.", "The rest of the states lies in shells that aren't named, such as most elements' outer s, or in no orbital, as between the atoms. Most metals' empty p shells aren't projected on, so their neighbours' counts and shares take in part of that weight.", "The d shells of Y and Sc are wide enough to take in part of the neighbours' states, so their weight in the filled states and at the Fermi level can be too high.", "These states are calculated without spin–orbit coupling, which would split Se 4p."], "caution": "The crystal's structure or ground state is in some doubt; see the notes after the results.", "values": {"filled_shells": {"Y 4d": {"electrons_per_atom": 2.2, "centre_eV": null, "lower_mark_eV": null, "upper_mark_eV": -0.3}, "Sc 3d": {"electrons_per_atom": 1.9, "centre_eV": -1.99, "lower_mark_eV": -6.9, "upper_mark_eV": -0.1}, "Se 4p": {"electrons_per_atom": 4.6, "centre_eV": -5.11, "lower_mark_eV": -6.3, "upper_mark_eV": -4.1}}, "states_at_the_fermi_level_per_eV_per_atom": 0.57, "mean_states_per_eV_per_atom_in_ranges_from_the_fermi_level": {"−1.5 to 0 eV": 0.47, "−0.3 to 0 eV": 0.63, "0 to 0.3 eV": 0.54, "0 to 1.5 eV": 0.73}, "shares_at_the_fermi_level_percent": {"Y 4d": 61, "Sc 3d": 24, "Se 4p": 6, "the rest": 10}, "states_at_the_fermi_level_per_eV_per_atom_of_its_element": {"Y 4d": 0.79, "Sc 3d": 1.24, "Se 4p": 0.071}}, "structure": {"cell": {"a": 8.813, "c": 5.739}, "sites": [["Y", "8h", 0.2127, 0.4048, 0], ["Sc", "2a", 0, 0, 0], ["Se", "8h", 0.0919, 0.7048, 0]], "relaxed_in": "r²SCAN", "starting_structure": "a calculated one from the Alexandria database"}, "ground_state": {"method": "r²SCAN", "program": "our DFT code", "energy_above_hull_meV_per_atom": 78, "magnetic_order": "antiferromagnetic"}, "notes_on_the_results": {"notes": ["Part of Y 4d lies far down, among the s bands, which pull its lower mark down to −9.9 eV, and can pull its centre too, which comes out at −3.15 eV, so neither is given as a value.", "Within 1.5 eV of the Fermi level the density of states, per eV and atom and averaged over about 0.1 eV, is highest (1.03) at the upper end of that range. Within 1.5 eV of the Fermi level it is lowest (0.29) at −0.90 eV.", "The remaining notes are on the crystal's structure and ground state.", "DFT often gives a metal weak moments that the real one lacks, so this one's may not be real."]}, "run_times": {"this_property": ["Our DFT code, r²SCAN single point with density of states (18 atoms, 147 k-points, 1,014-point k-mesh for the density of states, spin-polarised): 15 min on 16 vCPUs (AMD EPYC)."]}}